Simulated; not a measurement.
{"film": "Mo5Si3", "face": "Mo₅Si₃(110)", "precursor": "MoI4", "co_reactants": ["SiH3CH3"], "about": "A calculated cycle of thermal atomic layer deposition (ALD), in growth on one face of the film itself, so it says nothing of nucleation on another material. Its values are calculated, and use a measurement only where they say so. The precursor and the process may never have been tried, and volatility wasn't calculated. * marks an adsorbed species, (g) a gas and (s) a solid. Formulas show which atoms are joined, and no multiple bonds.", "caveat": "In rev-vdW-DF2's tests of this slab with Cl, CO and an adatom, a finer k-mesh than the energies' moved an energy of adsorption by up to 0.01 eV (0.7%), a wider cell (where the site was the same) by 0.010 eV (0.5%), and more held layers by 0.11 eV (5.8%), where the percentages are of those energies' mean size.", "series": ["Thermal ALD on Mo₅Si₃(110) with SiH3CH3, in which the metal's precursor changes", "Thermal ALD on Mo₅Si₃(110) from MoI4, in which the co-reactant changes", "Thermal ALD from MoI4 and SiH3CH3, in which the film or its face changes"], "method": {"slab": "The slab was cut from the crystal at rev-vdW-DF2's lattice (a = 9.661, c = 4.905 Å), and is 6.8 Å thick, with its lowest 39% of atoms held and Si outermost. In rev-vdW-DF2 it had the lowest surface energy of 18 endings of 3 low-index faces that aren't polar, each in its smallest cell, at chemical potentials midway between those of the film's equilibria with its two neighbouring solids.", "dft": "Plane-wave PAW DFT in our DFT code. Each adsorbed fragment and each step was calculated alone on a slab about 11 to 14 Å wide. Learned potentials proposed poses and paths, and rev-vdW-DF2 gave the structures and the adsorbates' harmonic vibrations. r²SCAN+rVV10, optB88-vdW and RPBE are single points on those. optB88-vdW is close kin to rev-vdW-DF2, so their agreement shows little. RPBE has no dispersion, and can leave a molecule unbound on those structures, which acts as a false barrier to its landing, so its kinetics means little for bulky precursors.", "network": "The steps were listed by rule: the loss of each ligand, the scissions of small fragments, chosen transfers of H and of ligands, and the ways to volatile products. A step outside that list may be faster. A metal complex or silane that any of our cycles doses is taken only in the pose in which it lands, even where a step makes it on the face. Some have a form that is lower by 0.2 to about 2 eV, so such a step can be far too slow. No step here joins C* to C2*, which can matter. ", "rates": "Harmonic transition-state theory, on the adsorbates' own modes less a saddle's lowest, with those under 50 cm⁻¹ raised to that, and ideal gases with their full entropy. There's no tunnelling, and equivalent paths count once. Diffusion and a molecule's landing in its adsorbed state are assumed to have no barrier. An atom joins or leaves a solid, with no barrier, as a bare adatom. On a flat face a lone one usually lies well above the solid, so the last ligand may leave more easily at a real step or island. A metal atom can also do so with one of the face's O, as at a kink, and in a further run with one halogen. Either can give etching, which may or may not be real. Where DFT's layers of a compound film's own elements, or of Al or Zn, gather into islands, atoms also pass straight between those and the solids, which can speed etching as well as growth, though a step's values are a lone adatom's. Other atoms first have to leave theirs.", "simulation": "Our own mean-field rate equations, with 15 sites a nm² and nothing fitted to measurements, ran from the clean face for up to 100 cycles. Residues can go on building up for thousands, so even a growth that isn't marked as still changing may later fall, or stop. By-products never return, one with a metal, Si or B but no C or H leaves no faster than its vapour pressure in that functional allows (where it isn't also a reactant, and the calculated solids and 100 Pa of O2 can make it up; RPBE's is often many powers of ten above the others', and can give false etching), and the face keeps its structure. In a cycle, residues stay on top and block the face, and a solid that their chemical potentials favour is only noted. The precursor was also run by itself, on the steps that all its cycles on this face share, and once more with its metal's carbides, nitrides, oxides and phosphides free to grow and one atomic layer of the film within reach. Any carbon of its own can also become graphite, with no barrier, in a third such run, and in no other. In those three its own O, and its N except on a nitride, are crowded as its other fragments are. No other solid has a surface of its own, so the model can miss the growth of an oxide that ends a real window. The cycles ended sooner only where they repeated exactly, or were very slow to integrate. Any others are marked as still changing if their deposit varied by over 5% plus 0.005 atoms a nm² in the last 30, unless they swing. A swing's mean can depend on the time steps. The metal and each calculated compound of the film's two elements can grow, with no barrier to nucleation or to mixing, though a bare metal atom reaches a compound only through its pure solid, and one atomic layer of the earlier film can react in each cycle, or in the whole of a reactant's run by itself. Many windows rest on that depth. Si or B that nothing takes up stays adsorbed, so its dose limits itself by assumption. Bare foreign adatoms that are under 1e-20 a site name no solid, unless the face also holds islands of them, or bare carbon chains.", "crowding": "A fragment's binding weakens as in DFT's layers of it, or of one with the same two or more atoms other than H, and steeply beyond the densest, which a small cell can make too sharp for a large ligand. Any other, and NH3, is raised by the layer's spreading pressure times its van der Waals footprint, and if it's volatile by at most its binding. Any attraction in DFT's layers is left out, unless single atoms gather into islands. A gas with a calculated vapour pressure counts as volatile above 1e-4 Pa, a sharp switch that can itself start or stop the growth. Only this cycle's own layers lend their curves, so another cycle on this face may crowd the same fragment differently. A molecule that may lie on top of the layer takes almost no room, so one that evaporates slowly can pile up past a layer. A metal complex's saddle is raised as its reactants are, and any other by the mean of its two sides. There are no hydrogen bonds between unlike species, so NH3 and H2O are hindered too much. In 5678 of our rev-vdW-DF2 calculations of a fragment or a saddle in a layer of another, made after this rule was chosen, the mean rise was 0.52 eV, and 0.80 eV by this rule, whose mean error was 0.50 eV (77% of the rises' mean size). 40% of those layers were of O, CO, Cl or F, and 75% on pure metals. A full layer can jam, since a step's products need their whole size in it, which can give a false lack of growth. Growth can be very sensitive to those sizes: making one residue 7% smaller cut one cycle's a hundredfold, and giving fragments that differ only in H their own sizes, in place of one, moved some onsets by over 200 K, in several functionals alike. The model also assumes that H crowds only H, that bare metal atoms crowd only each other, that a co-reactant's own O, N, halogen, Si, B, Al or Zn species crowd only each other (but for O beside a halide or oxide precursor), and that all the rest crowd each other. In DFT's layers those groups do crowd each other. The assumption stands in for a real layer's defects and for reactions on top of it, so the groups' amounts can add up to more than a real face holds. One further run has a single group."}, "checks_against_measurements": ["This model missed our pass mark against published processes (70% of each outcome right, and temperatures within 50 K, better than guessing their median and 75% in order). So did an earlier version, whose cases guided its changes. It ran at its own doses, on flat faces, and is fitted to no case, but wasn't built blind to any. Growth counted, self-limited or not, at any temperature that the paper tried, unless one foreign solid stayed favoured. The figures are rev-vdW-DF2's. Its new cases are too few for a pass. Of 6 processes that grew the metal, it grew it in 3, but all of those are just old cases with one more dose. In 6 that grew an oxide or a nitride, it grew no metal, but nothing else either. For 7 precursors, its temperatures of decomposition were a mean 219 K from the published ones (42% of the absolute temperature; +162 K with its sign), or 120 K (23%; +40 K) if their carbon can become graphite, against 85 K for guessing their median. Many of the published ones are only upper bounds, and one is disputed. On the old cases, which are no test of the changes, it grew the metal in 19 of the 24 that did (RPBE in 4, and rev-vdW-DF2 in 2 if every adsorbate crowds every other), and wrongly in 3 of the 11 that didn't. It was off by 78 K (16%; +58 K) in 18 lowest reported temperatures of growth, against 47 K for guessing, and by 267 K (50%; +255 K) in 8 of decomposition, or 126 K (24%; +37 K) with graphite, against 86 K. Temperatures outside 50 to 650 °C count as those ends, and without graphite 9 of the 15 precursors didn't decompose below 650 °C. Most of the processes that grew the metal burn the ligands of Ru, Rh or Ir, and none confirms the model's growth from a chloride, or of a silicide or an aluminide.", "The model also missed our pass mark on published processes for Co, Cu, Ni, Pt, W and four nitrides, with no silicide or aluminide among them. They were listed beforehand, but the model was then changed after runs on closely related cycles, and a few weren't calculated. In rev-vdW-DF2 it grew the metal in 13 of 15 that did (7 if every adsorbate crowds every other, and 4 in RPBE), though two of those were only a Cu precursor's own decomposition. The count stayed at 13 until more of nitrogen's steps were added, which made it 14, but that came after these results had been seen, so the gain is no test. It grew the metal in just 2 of 12 more that had been set aside as poorer tests. It grew a conducting nitride in 2 of 10 that did, and only from 450 °C. Of 28 that gave an oxide, another nitride or nothing, it wrongly grew the conductor in 11 (4 with that crowding), and nothing in 14. With O₂ or O₃ as the only co-reactant, all 12 processes of Co, Cu, Ni and W really gave oxides, but it gave the metal in 7. It was off by a mean 122 K (23% of the absolute temperature; +89 K with its sign) in 11 lowest reported temperatures of growth, most of all on the nitrides, against 79 K for guessing their median. In 11 temperatures of decomposition, many only bounds and none on Cu or Ni, it was off by 264 K (51%; +264 K), or 135 K (26%; +84 K) with graphite, against 66 K. Those figures count as 650 °C the 2 that didn't grow below that, and the 7 that didn't decompose (1 with graphite).", "Against the tabulated enthalpies of 26 whole reactions of 12 precursors (halides, carbonyls and RuO₄), for each molecule of precursor, the mean absolute error was 1.57 eV (47% of the mean size) in rev-vdW-DF2, 1.59 (47%) in r²SCAN+rVV10, 1.94 (57%) in optB88-vdW and 1.76 (52%) in RPBE. Every one was too far uphill in every method, so the methods' spread doesn't show this error. VASP repeated three of them in all but RPBE, and was a further 0.05 to 0.36 eV uphill (2% to 13% of the error). In rev-vdW-DF2, 93 differences between them of over 0.3 eV (5.1 on average) were 15% off, and 95% had the right sign. So rev-vdW-DF2 missed our pass mark (0.5 eV and 15%). For 3 that burn two precursors' ligands, the mean absolute error was 5.53 eV (8.9% of the mean size) in rev-vdW-DF2, 4.46 (7.1%) in r²SCAN+rVV10, 5.67 (9.1%) in optB88-vdW and 4.88 (7.8%) in RPBE. So rev-vdW-DF2 missed our pass mark (the same).", "Against 15 barriers of small molecules on Ru, Rh, Ir and NiAl, derived from measurements (three are those of functionals that match molecular beams, one of them RPBE), the mean absolute error was 0.41 eV (46% of the mean size) in rev-vdW-DF2, 0.50 (55%) in r²SCAN+rVV10, 0.35 (39%) in optB88-vdW and 0.16 (18%) in RPBE. On average rev-vdW-DF2 put the 7 from the gas 0.56 eV (77%) too low, the 5 splittings on the surface 0.29 eV (31%) too low and the 3 recombinations 0.28 eV (22%) too high. In rev-vdW-DF2, 29 differences between them of over 0.2 eV (0.87 on average) were 58% off, and 86% had the right sign. So rev-vdW-DF2 missed our pass mark (0.2 eV and 25%, with differences under 50% off and 85% right in sign). RPBE met it. Trends between faces are barely tested. No measured case had a halogen, a precursor or a large ligand, or was on Mo or a silicide.", "Against 9 binding energies of H, O and small molecules on Ru, Rh and Ir, derived from measurements, the mean absolute error was 0.33 eV (29% of the mean size) in rev-vdW-DF2, 0.49 (43%) in r²SCAN+rVV10, 0.33 (29%) in optB88-vdW and 0.29 (25%) in RPBE. In rev-vdW-DF2, all of them were too strong. RPBE's error is mostly that of NH₃ and two alkanes, which it binds too weakly or not at all. So rev-vdW-DF2 missed our pass mark (0.2 eV and 25%, with differences under 50% off and 85% right in sign). Trends between faces are barely tested. No measured case had a halogen, a precursor or a large ligand, or was on Mo or a compound."], "this_network": {"fragments": 48, "steps": {"with a saddle": 64, "with no saddle on their lowest proposed path": 1, "with an estimated top": 8, "dropped, since a fragment of theirs falls apart by itself": 1}, "layers": 11}, "how_steps_are_given": "All are for the bare face, and count from reactants that lie apart, so crowding changes them. A rate is the constant times each reactant's coverage, and a landing's is for one site at its dose's pressure. The lists of fastest steps rank only scissions, chosen transfers and desorption, and not additions or most other reverse steps, which may be faster.", "cycle": {"simulation": "rev-vdW-DF2's at 400 °C", "outcome": "unlimited growth, off the film's composition", "its last cycle's balance for each Mo atom, to two figures, without traces but with side reactions, which an endless supply of gas can make huge": "1.2 MoI4(g) + 3.4 SiH3CH3(g) → MoSi2(s) + 0.21 MoI3(g) + 1.4 SiI2(g) + 1.7 C2H2(g) + 8.5 H2(g) + 0.65 I2(g) + 0.1 I(g)", "doubt": "On a real face they may stay, or react in another way.", "route": "One closed route along that cycle's net flows, for one unit of MoSi2. Others run beside it, so its net reaction needn't be the balance.", "net": {"reaction": "MoI4(g) + 4 SiH3CH3(g) → MoSi2(s) + 2 SiI2(g) + 2 C2H2(g) + 10 H2(g)", "electronic energy, and free energy at 200, 300 and 400 °C with each gas at 1 bar, in eV": {"rev-vdW-DF2": [6.99, 0.83, -0.22, -1.29], "r²SCAN+rVV10": [8.66, 2.5, 1.46, 0.39], "optB88-vdW": [7.54, 1.38, 0.33, -0.74], "RPBE": [7.45, 1.29, 0.25, -0.82]}, "by_other_methods": {"about": "Enthalpy at 298 K, partly from measurement. The gases and the solid's free atoms are in each method, in Gaussians, with rev-vdW-DF2's vibrations. It has no spin–orbit coupling, whose lowering of a heavy atom would put deposition further downhill. No rate or simulation uses it. Against the tabulated enthalpies of 12 reductions of gaseous halides and oxides by H₂, the mean absolute error was 0.46 eV (20% of the mean size) in ωB97M-V, 0.55 (23%) in ωB97M(2) and 0.35 (15%) in CCSD(T). So ωB97M-V missed our pass mark (0.5 eV and 15%). On the 26 reactions by which the slabs' methods were checked, the mean absolute error was 0.72 eV (21% of the mean size) in ωB97M-V, 0.85 (25%) in ωB97M(2) and 0.32 (9.4%) in CCSD(T). On the 3 that burn ligands, the mean absolute error was 1.68 eV (2.7% of the mean size) in ωB97M-V, 1.68 (2.7%) in ωB97M(2) and 0.32 (2.1%) in CCSD(T) (on the 1 that gave a value). No scored case had Rh or Ir.", "enthalpy_at_25_°C_eV": {"CCSD(T)": 5.52, "ωB97M-V": 5.73, "ωB97M(2)": 6.26}}}, "doses": [{"dose": "MoI4", "sum": "MoI4(g) + 4 Si* → MoSi2(s) + 2 SiI2(g)", "steps": [{"step": "MoI4(g) → MoI4*", "rev-vdW-DF2": [-3.69, 0.0, 3.5, 3.5, 3.4], "r²SCAN+rVV10": [-3.5, 0.0, 3.5, 3.5, 3.4], "optB88-vdW": [-3.6, 0.0, 3.5, 3.5, 3.4], "RPBE": [-1.73, 0.0, 3.5, 3.5, 3.4]}, {"step": "MoI4* → MoI3* + I*, with no saddle by assumption", "note": "Many starts of MoI4* fell apart as they relaxed on the learned potential PET-MAD, so the simulation lets it split and rejoin with no saddle, beside any path that has one. DFT didn't test that.", "reaction_energy_eV": {"rev-vdW-DF2": -2.36, "r²SCAN+rVV10": -2.5, "optB88-vdW": -2.23, "RPBE": -2.15}}, {"step": "MoI3* → MoI2* + I*", "rev-vdW-DF2": [-0.49, 0.33, 8.7, 9.3, 9.7], "r²SCAN+rVV10": [-0.56, 0.3, 9.0, 9.6, 10.0], "optB88-vdW": [-0.47, 0.35, 8.4, 9.1, 9.6], "RPBE": [-0.35, 0.38, 8.1, 8.8, 9.3], "bonds_at_the_saddle": "Mo–I 4.11 Å", "log10_prefactor": 12.2}, {"step": "MoI2* → MoI* + I*", "rev-vdW-DF2": [0.6, 1.5, -3.3, -0.5, 1.5], "r²SCAN+rVV10": [0.64, 1.58, -4.1, -1.2, 0.9], "optB88-vdW": [0.56, 1.46, -2.9, -0.2, 1.8], "RPBE": [0.49, 1.24, -0.5, 1.8, 3.4], "bonds_at_the_saddle": "Mo–I 4.02 Å", "log10_prefactor": 12.7}, {"step": "MoI* → Mo* + I*", "rev-vdW-DF2": [0.61, 1.25, -0.4, 1.9, 3.5], "r²SCAN+rVV10": [0.68, 1.43, -2.3, 0.3, 2.2], "optB88-vdW": [0.58, 1.16, 0.5, 2.6, 4.1], "RPBE": [0.54, 1.29, -0.9, 1.5, 3.2], "bonds_at_the_saddle": "Mo–I 3.61 Å", "log10_prefactor": 12.8}, {"step": "Si* + I* → SiI*", "times": "2", "rev-vdW-DF2": [0.4, 0.86, 3.4, 5.0, 6.2], "r²SCAN+rVV10": [0.39, 1.0, 1.9, 3.8, 5.1], "optB88-vdW": [0.33, 0.75, 4.6, 6.0, 7.0], "RPBE": [0.23, 0.89, 3.1, 4.8, 5.9], "bonds_at_the_saddle": "Si–I 4.07 Å", "log10_prefactor": 12.6}, {"step": "SiI* + I* → SiI2*", "times": "2", "rev-vdW-DF2": [0.65, 0.95, 2.5, 4.3, 5.5], "r²SCAN+rVV10": [0.7, 1.04, 1.6, 3.5, 4.9], "optB88-vdW": [0.6, 0.92, 2.8, 4.5, 5.7], "RPBE": [0.59, 0.9, 3.0, 4.7, 5.9], "bonds_at_the_saddle": "Si–I 2.77 Å", "log10_prefactor": 12.6}, {"step": "SiI2* → SiI2(g)", "times": "2", "rev-vdW-DF2": [2.82, 2.82, -11.7, -6.7, -3.1], "r²SCAN+rVV10": [3.13, 3.13, -15.0, -9.4, -5.4], "optB88-vdW": [2.81, 2.81, -11.6, -6.6, -3.1], "RPBE": [1.84, 1.84, -1.2, 2.0, 4.2], "log10_prefactor": 18.1}, {"step": "Mo* → Mo(s)", "reaction_energy_eV": {"rev-vdW-DF2": -1.62, "r²SCAN+rVV10": -1.6, "optB88-vdW": -1.6, "RPBE": -1.41}}, {"step": "1/2 Mo(s) + Si* → 1/2 MoSi2(s)", "times": "2", "reaction_energy_eV": {"rev-vdW-DF2": -0.9, "r²SCAN+rVV10": -0.98, "optB88-vdW": -0.83, "RPBE": -0.88}}]}, {"dose": "SiH3CH3", "sum": "4 SiH3CH3(g) → 2 C2H2(g) + 10 H2(g) + 4 Si*", "steps": [{"step": "SiH3CH3(g) → SiH3CH3*", "times": "4", "rev-vdW-DF2": [-1.25, 0.0, 5.1, 5.0, 5.0], "r²SCAN+rVV10": [-1.38, 0.0, 5.1, 5.0, 5.0], "optB88-vdW": [-1.15, 0.0, 5.1, 5.0, 5.0], "RPBE": [-0.49, 0.0, 5.1, 5.0, 5.0]}, {"step": "SiH3CH3* → SiH2CH3* + H*, with no saddle by assumption", "times": "4", "note": "Many starts of SiH3CH3* fell apart as they relaxed on the learned potential PET-MAD, so the simulation lets it split and rejoin with no saddle, beside any path that has one. DFT didn't test that.", "reaction_energy_eV": {"rev-vdW-DF2": -0.69, "r²SCAN+rVV10": -0.7, "optB88-vdW": -0.73, "RPBE": -0.69}}, {"step": "SiH2CH3* → SiHCH3* + H*", "times": "4", "rev-vdW-DF2": [-0.06, 0.62, 6.7, 7.8, 8.6], "r²SCAN+rVV10": [-0.13, 0.6, 6.9, 8.0, 8.7], "optB88-vdW": [0.02, 0.66, 6.3, 7.4, 8.3], "RPBE": [-0.03, 0.53, 7.6, 8.6, 9.2], "bonds_at_the_saddle": "Si–H 1.83 Å", "log10_prefactor": 13.2}, {"step": "SiHCH3* → SiCH3* + H*", "times": "4", "rev-vdW-DF2": [-0.3, 0.33, 9.7, 10.2, 10.6], "r²SCAN+rVV10": [-0.32, 0.26, 10.5, 10.9, 11.2], "optB88-vdW": [-0.31, 0.33, 9.7, 10.2, 10.6], "RPBE": [-0.31, 0.16, 11.5, 11.7, 11.9], "bonds_at_the_saddle": "Si–H 1.89 Å", "log10_prefactor": 13.1}, {"step": "SiCH3* → CH3* + Si*", "times": "4", "rev-vdW-DF2": [0.54, 1.45, -2.9, -0.2, 1.6], "r²SCAN+rVV10": [0.59, 1.62, -4.6, -1.7, 0.4], "optB88-vdW": [0.63, 1.51, -3.5, -0.8, 1.2], "RPBE": [0.7, 1.6, -4.5, -1.6, 0.5], "bonds_at_the_saddle": "C–Si 2.22 Å", "log10_prefactor": 12.5}, {"step": "CH3* → CH2* + H*", "times": "4", "rev-vdW-DF2": [-0.02, 0.89, 4.6, 6.1, 7.1], "r²SCAN+rVV10": [-0.08, 0.97, 3.8, 5.4, 6.5], "optB88-vdW": [-0.02, 0.92, 4.4, 5.9, 7.0], "RPBE": [-0.09, 0.92, 4.4, 5.9, 6.9], "bonds_at_the_saddle": "C–H 1.88 Å", "log10_prefactor": 14.0}, {"step": "CH2* → CH* + H*", "times": "4", "rev-vdW-DF2": [-0.2, 0.59, 7.9, 8.8, 9.4], "r²SCAN+rVV10": [-0.19, 0.61, 7.6, 8.6, 9.2], "optB88-vdW": [-0.17, 0.64, 7.3, 8.3, 9.0], "RPBE": [-0.02, 0.67, 7.0, 8.0, 8.8], "bonds_at_the_saddle": "C–H 1.60 Å", "log10_prefactor": 13.9}, {"step": "2 CH* → C2H2*", "times": "2", "rev-vdW-DF2": [-0.11, 1.46, -2.8, -0.1, 1.9], "r²SCAN+rVV10": [-0.1, 1.59, -4.3, -1.3, 0.8], "optB88-vdW": [-0.14, 1.5, -3.2, -0.4, 1.6], "RPBE": [-0.17, 1.45, -2.7, 0.0, 2.0], "bonds_at_the_saddle": "C–C 1.96 Å", "log10_prefactor": 12.8}, {"step": "C2H2* → C2H2(g)", "times": "2", "rev-vdW-DF2": [2.72, 2.72, -10.9, -6.0, -2.6], "r²SCAN+rVV10": [2.94, 2.94, -13.3, -8.0, -4.2], "optB88-vdW": [2.65, 2.65, -10.1, -5.4, -2.0], "RPBE": [2.07, 2.07, -3.9, -0.2, 2.3], "log10_prefactor": 17.9}, {"step": "2 H* → H2*", "times": "10", "note": "Its top is the highest of several saddles.", "rev-vdW-DF2": [1.01, 1.18, 2.1, 4.3, 6.0], "r²SCAN+rVV10": [1.17, 1.29, 0.9, 3.4, 5.2], "optB88-vdW": [0.96, 1.14, 2.5, 4.7, 6.3], "RPBE": [0.86, 1.11, 2.8, 5.0, 6.5], "bonds_at_the_saddle": "H–H 0.76 Å", "log10_prefactor": 14.8}, {"step": "H2* → H2(g)", "times": "10", "rev-vdW-DF2": [0.06, 0.06, 11.4, 11.4, 11.3], "r²SCAN+rVV10": [0.05, 0.05, 11.5, 11.4, 11.4], "optB88-vdW": [0.07, 0.07, 11.3, 11.2, 11.2], "RPBE": [-0.01, 0.0, 12.2, 12.0, 11.8], "log10_prefactor": 11.9}]}]}, "competing_reactions": {"fastest_steps_of_each_reactant_and_ligand": {"MoI4*": [{"step": "MoI4* → MoI3* + I*, with no saddle by assumption", "values": "as above"}, {"step": "MoI4* → MoI3* + I*", "note": "Its top isn't a converged saddle, but is held where a learned potential's was.", "rev-vdW-DF2": [-2.36, 0.34, 8.6, 9.3, 9.7], "r²SCAN+rVV10": [-2.5, 0.21, 10.0, 10.4, 10.7], "optB88-vdW": [-2.23, 0.42, 7.8, 8.5, 9.1], "RPBE": [-2.15, 0.61, 5.8, 6.9, 7.7], "log10_prefactor": 12.3}, {"step": "MoI4* + Si* → MoI3* + SiI*", "rev-vdW-DF2": [-1.96, 7.6, 8.5, 9.2], "r²SCAN+rVV10": [-2.11, 0.64, 6.2, 7.4, 8.2], "optB88-vdW": [-1.9, 0.44, 8.4, 9.2, 9.7], "RPBE": [-1.92, 0.52, 7.4, 8.4, 9.1], "bonds_at_the_saddle": "Mo–I 3.89 Å, I–Si 2.73 Å", "log10_prefactor": 13.0}, {"step": "MoI4* → MoI4(g)", "rev-vdW-DF2": [3.69, 3.69, -19.8, -13.1, -8.5], "r²SCAN+rVV10": [3.5, 3.5, -17.7, -11.4, -7.0], "optB88-vdW": [3.6, 3.6, -18.7, -12.3, -7.7], "RPBE": [1.73, 1.73, 1.1, 4.1, 6.2], "log10_prefactor": 19.4}], "SiH3CH3*": [{"step": "SiH3CH3* → SiH2CH3* + H*", "rev-vdW-DF2": [-0.69, 0.02, 12.7, 12.7, 12.7], "r²SCAN+rVV10": [-0.7, 0.03, 12.6, 12.7, 12.7], "optB88-vdW": [-0.73, 0.02, 12.7, 12.7, 12.7], "RPBE": [-0.69, 0.02, 12.8, 12.8, 12.8], "bonds_at_the_saddle": "Si–H 1.95 Å", "log10_prefactor": 12.9}, {"step": "SiH3CH3* → SiH3CH3(g)", "rev-vdW-DF2": [1.25, 1.25, 3.6, 5.8, 7.3], "r²SCAN+rVV10": [1.38, 1.38, 2.2, 4.7, 6.4], "optB88-vdW": [1.15, 1.15, 4.7, 6.8, 8.2], "RPBE": [0.49, 0.49, 11.7, 12.5, 13.0], "log10_prefactor": 16.8}, {"step": "SiH3CH3* → SiH3* + CH3*", "rev-vdW-DF2": [-0.2, 1.77, -5.9, -2.7, -0.4], "r²SCAN+rVV10": [-0.17, 1.87, -7.0, -3.6, -1.2], "optB88-vdW": [-0.23, 1.85, -6.7, -3.4, -1.0], "RPBE": [-0.05, 1.95, -7.8, -4.3, -1.8], "bonds_at_the_saddle": "C–Si 2.32 Å", "log10_prefactor": 12.9}]}, "the_precursor_alone": {"gases_given_off_less_taken_up_per_nm2": {"MoI4(g)": -2.7, "I2(g)": 1.6, "I(g)": 0.066, "MoI3(g)": 0.053}, "left_on_each_nm2": {"MoI3*": 2.2, "MoI2*": 0.45}, "doubt": "On a real face they may stay, or react in another way.", "one_of_its_routes": "MoI4(g) → MoI3* + 1/2 I2(g)", "steps": [{"step": "MoI4(g) → MoI4*", "values": "as above"}, {"step": "MoI4* → MoI3* + I*, with no saddle by assumption", "values": "as above"}, {"step": "2 I* → I2(g)", "times": "1/2", "note": "No minimum was found for I2*, whose pieces stand for it.", "rev-vdW-DF2": [3.96, 3.96, -25.6, -18.4, -13.4], "r²SCAN+rVV10": [4.2, 4.2, -28.1, -20.5, -15.1], "optB88-vdW": [3.96, 3.96, -25.6, -18.4, -13.4], "RPBE": [2.94, 2.94, -14.7, -9.4, -5.7], "log10_prefactor": 16.4}]}, "by_thermodynamics": {"MoI4": {"reaction": "1/11 Mo5Si3(s) + MoI4(g) → 16/11 MoI2(s) + 3/11 SiI4(g)", "electronic energy, and free energy at 200, 300 and 400 °C with each gas at 1 bar, in eV": {"rev-vdW-DF2": [-2.13, -1.23, -1.05, -0.87], "r²SCAN+rVV10": [-1.99, -1.08, -0.91, -0.73], "optB88-vdW": [-2.21, -1.3, -1.12, -0.95], "RPBE": [-0.81, 0.1, 0.27, 0.45]}}, "SiH3CH3": {"reaction": "3/7 Mo5Si3(s) + SiH3CH3(g) → 8/7 MoSi2(s) + MoC(s) + 3 H2(g)", "electronic energy, and free energy at 200, 300 and 400 °C with each gas at 1 bar, in eV": {"rev-vdW-DF2": [-0.16, -1.35, -1.52, -1.71], "r²SCAN+rVV10": [0.06, -1.12, -1.3, -1.48], "optB88-vdW": [0.1, -1.09, -1.27, -1.45], "RPBE": [0.47, -0.71, -0.89, -1.07]}}}, "decomposition_in_the_gas": {"method": "Single points in Gaussian bases in our DFT code, on PBE0-D3(BJ) structures, for the single steps that a search with the learned potential OrbMol-v2 found likeliest. Saddles have transition-state theory's rates, and bonds that break without one a ceiling, from rejoining at every collision. Surfaces, chains and routes of several steps aren't counted, and can be far faster. Against 5 measured rates of silanes' and aluminium alkyls' eliminations at high pressure, the rates were off by a mean factor of 18.1 in ωB97M-V, 19.8 in PBE0-D3(BJ) and 86.0 in r²SCAN-D4. So ωB97M-V missed our pass mark (tenfold, with differences under 50% off and 85% right in sign). No transition metal's rate was checked, nor the slowing at low pressure. These rates aren't in the simulation.", "MoI4": {"fastest_at_400_°C": "MoI4 → MoI3 + I", "doubts": ["Some of these results are doubtful; see the notes after them."], "log10 of a ceiling on the calculated channels' forward rate per second at 200, 300 and 400 °C": {"ωB97M-V": [-5.8, -2.7, -0.6], "PBE0-D3(BJ)": [-8.7, -5.0, -2.5], "r²SCAN-D4": [-10.2, -6.2, -3.5], "ωB97M(2)": [-9.8, -5.8, -3.2], "CCSD(T)": [-8.4, -4.8, -2.3]}, "notes_on_the_results": {"doubts": ["ωB97M-V's energy of MoI4 → MoI3 + I is 27 kJ/mol below CCSD(T)'s 251 (both electronic), so the main value is unsure."]}}, "SiH3CH3": {"fastest_at_400_°C": "SiH3CH3 → SiHCH3 + H2", "doubts": ["This molecule is one of the check's. At 915 °C and high pressure, ωB97M-V's rate for single molecules is 1.8 times too slow."], "log10 of the calculated channels' forward rate per second at 200, 300 and 400 °C": {"ωB97M-V": [-14.1, -9.2, -5.7], "PBE0-D3(BJ)": [-12.9, -8.2, -4.9], "r²SCAN-D4": [-12.6, -7.9, -4.7], "ωB97M(2)": [-15.1, -10.0, -6.4], "CCSD(T)": [-14.6, -9.5, -6.0]}}}}, "simulated_growth": {"about": "Simulated every 25 °C. Growth is the metal's atoms a nm² in the last cycle, and counts from 0.15. That deposit may then still be changing, by tenfold or more. What one reactant deposits otherwise is named at about that share, and etching is a net loss of the metal. Such rates assume an endless supply of gas. Self-limited growth needn't be saturated, since the cycle may clear the residues that stop a reactant by itself. A window is where growth is self-limited, the metal's share of the deposit is within 9 at.% of the film's, the precursor doesn't go on depositing with its residues, and no foreign solid is named. One is named only if it's favoured at the end of every dose (in unlimited growth, of the precursor's), among the elements and the incomplete set of compounds, nearly all binary, that were calculated. The face also has to hold over one atom a nm² of each of its foreign elements, even if only in whole ligands, so a solid may be favoured within a window too. Of several, the one that gains most for each of its atoms is named, though another may be more stable. The precursor's part of a deposit is its metal, and that co-reactant's is all the rest. A rise from one length to the next is steep if each usual dose's length adds over 0.15 atoms a nm², and over a quarter of the usual growth. Growth doesn't count as self-limited where that part passes 45 atoms a nm² (80 for the precursor on a metal, with a co-reactant of Si or B, or with one of Al or Zn where the precursor alone deposits under 0.15) with or after a steep rise, even if it then levels off. Where the hundredfold dose gave under 45, but over 13.5 and over 22.5 times the usual growth, a dose 1,000 times as long was run too, which counts only if its own rise is steep. All those runs start from the clean face, which a longer dose can poison sooner, so a rise can be missed. All four functionals put every checked deposition from a halide, a carbonyl or RuO4 too far uphill, by about half of its enthalpy's mean size, so a lack of growth, or etching, may be false even where they agree.", "doubt": "Any metal from the precursor by itself grows at this compound face's rates, though it would soon cover the face, so such growth may be false. That rate is an upper bound, and the pressure can be several powers of ten off, so any etching, onset or end of growth there is unsure. In rev-vdW-DF2 MoI4's dose is over 10,000 times its vapour pressure at 50 to 75 °C, so it would probably just condense there. The model doesn't let it, so any growth there may be false. Growth counts as self-limited at 525 to 550 °C in r²SCAN+rVV10, though it's unlimited at a lower temperature. Only thresholds tell the two apart, so it may still rise in step with the dose.", "rev-vdW-DF2": {"Mo in a cycle": [0, 0, 0, 0, 0, 0.015, 0.25], "Si in a cycle": [0, 0, 0.03, 0, 0, 0.029], "Mo from the precursor alone": [0, 0, 0, 0, 0, 0.011, 0.13], "at_375_°C_where_the_cycles_give_no_growth": {"left_on_each_nm2": {"Si*": 18, "MoI3*": 1.6, "MoI2*": 0.98}, "most_limiting_step": "MoI* → Mo* + I*, in the dose and purge of MoI4. Its barrier on the bare face is 1.25 eV. Made ten times faster both ways, it raises the growth a few cycles later from 0.08 to 0.23, the most of 23 tried that pile up no residue. It makes a bare adatom, which real growth may not need."}}, "r²SCAN+rVV10": {"°C": [100, 150, 200, 250, 300, 350, 400], "Mo in a cycle": [0, 0, 0, 0, 0, 0, 0.0088], "Si in a cycle": [0, 0, 0, 0.089, 0, 0, 0.018], "Mo from the precursor alone": [0, 0, 0, 0, 0, 0, 0], "at_400_°C_where_the_cycles_give_no_growth": {"left_on_each_nm2": {"Si*": 18, "MoI2*": 1.5, "MoI3*": 1.2}, "most_limiting_step": "I* → I(g), in the dose and purge of MoI4. Its barrier on the bare face is 3.14 eV. Made ten times faster both ways, it raises the growth a few cycles later from 0.0088 to 0.029, the most of 18 tried that pile up no residue."}}, "optB88-vdW": {"°C": [100, 150, 200, 250, 300, 350, 400], "Mo in a cycle": [0, 0, 0, 0, 0, 0.019, 0.28], "Si in a cycle": [0, 0, 0.011, 0, 0, 0.037, 0.55], "Mo from the precursor alone": [0, 0, 0, 0, 0, 0.016, 0.17], "at_375_°C_where_the_cycles_give_no_growth": {"left_on_each_nm2": {"Si*": 18, "MoI3*": 2.1, "MoI2*": 0.48, "C*": 0.13}, "most_limiting_step": "MoI* → Mo* + I*, in the dose and purge of MoI4. Its barrier on the bare face is 1.16 eV. Made ten times faster both ways, it raises the growth a few cycles later from 0.085 to 0.24, the most of 22 tried that pile up no residue. It makes a bare adatom, which real growth may not need."}}, "RPBE": {"°C": [100, 150, 200, 250, 300, 350, 400], "Mo in a cycle": [0, 0, 0, 0, 0.015, 0.41, 4.1], "Si in a cycle": [0, 0, 0, 0, 0.031, 0.83, 8.2], "Mo from the precursor alone": [0, 0, 0, 0, 0.006, 0.16, 2.3], "still_changing_in_the_last_cycle": "250 °C", "at_325_°C_where_the_cycles_give_no_growth": {"left_on_each_nm2": {"Si*": 18, "MoI2*": 2.4, "MoI3*": 0.29, "CH*": 0.072}, "most_limiting_step": "MoI* → Mo* + I*, in the dose and purge of SiH3CH3. Its barrier on the bare face is 1.29 eV. Made ten times faster both ways, it raises the growth a few cycles later from 0.086 to 0.41, the most of 25 tried that pile up no residue. It makes a bare adatom, which real growth may not need."}}, "rev-vdW-DF2, if every adsorbate crowds every other": {"50 to 475 °C": "no growth of Mo5Si3", "500 to 650 °C": "unlimited growth, off the film's composition"}, "rev-vdW-DF2, if a metal atom can join or leave the film with one halogen, as at a kink": {"50 to 225 °C": "no growth of Mo5Si3, with solid C favoured", "250 to 275 °C": "no growth of Mo5Si3", "300 to 350 °C": "self-limited growth, off the film's composition", "375 °C": "growth, off the film's composition; the deposit rises steeply with a longer dose of MoI4, to several layers", "400 °C": "unlimited growth, off the film's composition", "425 to 450 °C": "unlimited growth, off the film's composition; a dose converts or removes nearly all of the main solid within reach, so the amounts may depend on that assumed depth", "475 °C": "unlimited growth, off the film's composition", "500 to 650 °C": "unlimited growth, off the film's composition, with solid C favoured"}}, "one_simulated_cycle": {"about": "Only the largest amounts are given.", "doses": [{"dose": "MoI4", "gases_given_off_less_taken_up": {"SiI2(g)": 0.36, "MoI4(g)": -0.31, "I2(g)": 0.16, "MoI3(g)": 0.054, "I(g)": 0.021}, "left_after_its_purge": {"Si*": 17, "MoI2*": 1.4, "MoI3*": 1.2, "I*": 0.089, "C*": 0.075}, "change_in_solids": {"MoSi2(s)": 0.23}}, {"dose": "SiH3CH3", "gases_given_off_less_taken_up": {"H2(g)": 2.1, "SiH3CH3(g)": -0.86, "C2H2(g)": 0.43, "CH3(g)": 0.0064}, "left_after_its_purge": {"Si*": 18, "MoI2*": 1.4, "MoI3*": 1.2, "I*": 0.13, "C*": 0.074}, "change_in_solids": {"MoSi2(s)": 0.028}}]}, "simulated_window_up_to_400_°C": {"rev-vdW-DF2": "none", "r²SCAN+rVV10": "none", "optB88-vdW": "none", "RPBE": "none", "agreement": "No functional has one.", "rev-vdW-DF2, if every adsorbate crowds every other": "none", "rev-vdW-DF2, if a metal atom can join or leave the film with one halogen, as at a kink": "none"}}